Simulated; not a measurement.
{"formula": "Sr6BiO8", "space_group": "Fm-3m", "property": "phonon-limited electrical resistivity", "method": {"name": "An attempt at harmonic phonons and their coupling to the electrons by linear response in r²SCAN, without spin–orbit coupling", "program": "dft", "known_error": "In our tests, several metals that have been made had an imaginary phonon in PBEsol, and of the 48 that didn't, three had one in r²SCAN."}, "notes": ["The run wasn't on the structure given, but on the one to which it relaxes again in r²SCAN without moments.", "The remaining notes are on the crystal's structure and ground state.", "Without a U, r²SCAN can turn an insulating oxide or halide with moments into a metal.", "r²SCAN can give a metal moments that are too large, or that the real one lacks, and can choose the wrong order."], "caution": "The crystal's structure or ground state is in some doubt; see the notes after the results.", "structure": {"cell": {"a": 10.247}, "sites": [["Sr", "24d", 0, 0.25, 0.25], ["Bi", "4a", 0, 0, 0], ["O", "8c", 0.25, 0.25, 0.25], ["O", "24e", 0.2218, 0, 0]], "relaxed_in": "r²SCAN", "starting_structure": "a calculated one from the Alexandria database"}, "values": {"resistivity_300K_microohm_cm": null}, "ground_state": {"method": "r²SCAN", "program": "dft", "energy_above_hull_meV_per_atom": 34, "magnetic_order": "ferromagnetic", "kind_of_order_is_decided_in_this_method": false}, "notes_on_the_results": {"notes": ["No value is given. The ground state has moments, which a run in PBEsol didn't keep, and this calculation is of the crystal without them.", "In r²SCAN it has an imaginary harmonic phonon, of 28.4i meV at q = (1, 0, 0) in the reciprocal axes of the cell that is given. The crystal may distort, or be held by its atoms' own motion, or the functional may be wrong. In that phonon, O has 97% of the atoms' mean square displacement. Of the mean square motion between O and its nearest neighbours (Sr and Bi), 77% is along the bonds and the rest across them.", "The remaining notes are on the crystal's structure and ground state.", "The magnetic order is undecided, since no order with opposed spins was tried.", "The ground state's Fermi level lies about 1.0 eV above a gap of about 1.0 eV, with 1 electron between them for every 15 atoms, and about 0.5 eV below a gap of about 2.3 eV, with 1 hole between them for every 15 atoms.", "By the formula's charges, its Bi has a partly filled s shell, so in the real crystal those ions may split into two valences, and have no moments. In our tests the lowest forms of BaBiO₃, SrBiO₃ and BiO₂ had two Bi sites and no moments."]}, "run_times": {"this_property": ["r²SCAN single point, 2 runs (15 atoms): 9 s (4×4×4 k-mesh) and 10 s (7×7×7 k-mesh) on 4 vCPUs (AMD EPYC).", "r²SCAN relaxation (15 atoms, 5×5×5 k-mesh, 3 steps): 11 s on 4 vCPUs (AMD EPYC).", "r²SCAN DFPT electron–phonon coupling with its ground state, Boltzmann resistivity and Eliashberg equations, stopped early after an imaginary phonon (15 atoms, 4×4×4 k-mesh, 2×2×2 q-mesh): 1.9 min on 16 vCPUs (AMD EPYC).", "Together these used 33 vCPU-minutes."]}}